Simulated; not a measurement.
{"formula": "TiV2Ir", "space_group": "Ama2", "property": "magnetic ground state among collinear orders", "method": {"name": "r²SCAN", "program": "dft", "known_error": "On metals of V to Ni other than oxides and halides in our tests, it told rightly whether a magnet has a net moment or is an antiferromagnet in 82 of 96, made strong magnets' net moments 14% too large on average, and gave moments to 13 of 22 that have no magnetic order. Its competing phases and elements may have used one too. Put on one zero, their energies agreed within 0.13 meV per atom in nine of ten, but about one magnetic run in fifty ended in another state."}, "notes": ["The moments are spins alone, and a site's is that within a sphere whose radius is about 0.4 of its atom's shortest bond.", "A label such as V2 counts that element's sites, in the structure's order.", "The values with spin–orbit coupling rest on a further run, with no atom moved and the spins started along c. All the others leave it out.", "Plain r²SCAN's moments in the antiferromagnetic metals that we tested were about right where the measured ones are large, but 1 to 2 μB too high where those are about 2 μB or less. Plain r²SCAN also gives moments, small or large, to many metals that have no magnetic order."], "caution": "Some of these results are doubtful; see the notes after them.", "structure": {"cell": {"a": 4.813, "b": 6.847, "c": 6.855}, "sites": [["Ti", "4b", 0.25, 0.1253, 0], ["V", "4a", 0, 0, 0.3724], ["V", "4b", 0.25, 0.3733, 0.2485], ["Ir", "4b", 0.25, 0.2461, 0.6238]], "relaxed_in": "r²SCAN", "starting_structure": "a calculated one from the Open Quantum Materials Database"}, "values": {"magnetic_order": "antiferromagnetic", "kind_of_order_is_decided_in_this_method": true, "net_moment_μB_per_formula_unit": 0.0, "site_moments_μB": {"Ti": [0.03, -0.03], "V2": [0.46, -0.46]}, "with_spin_orbit": {"sizes_of_spin_moments_μB": {"V": {"from": 0.01, "to": 0.4}}}, "without_it_on_the_same_k_points": {"sizes_of_spin_moments_μB": {"V": {"from": 0.01, "to": 0.41}}}, "list_of_orders": [{"order": "the ground state's order (spins opposed in none of the V2–V2 pairs at 2.97 Å, all at 4.51 Å and 2/3 at 4.83 Å)", "energy_meV_per_magnetic_atom": -3.8}, {"order": "spins opposed in 1/3 of the V2–V2 pairs at 4.83 Å (0.4 μB on only half of the V)", "energy_meV_per_magnetic_atom": -2.0}, {"order": "spins opposed in all of the V2–V2 pairs at 2.97 Å, none at 4.51 Å and 2/3 at 4.83 Å (0.3 μB on V)", "energy_meV_per_magnetic_atom": -1.1}, {"order": "no moments", "energy_meV_per_magnetic_atom": 0}]}, "ground_state": {"method": "r²SCAN", "program": "dft", "energy_above_hull_meV_per_atom": 42}, "notes_on_the_results": {"notes": ["By their coarse meshes of k-points, the list's energies can be several meV off.", "Spins are parallel out to 2.97 Å, and opposed in all of the V2–V2 pairs at 4.52 Å and in none at 4.81 Å. The spins form alternating (001) layers, 3.4 Å apart. DFT often gives a metal weak moments that the real one lacks, so this one's may not be real.", "This is the lowest state found from nine collinear starts. The list's distances and energies, per magnetic atom, are from rougher runs with fewer k-points, on the structure relaxed from parallel spins. With the two compared states relaxed and with the full k-points, this state lies 5.0 meV per magnetic atom below the state without moments. The atoms that count as magnetic here are half of the V."]}}